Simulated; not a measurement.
{"formula": "Mg4GaSn2", "space_group": "I4/mmm", "property": "optical response and colour of a metal", "method": {"name": "r²SCAN", "program": "dft", "known_error": "In our tests on 21 metals, its reflectance near 633 nm missed the measured one by 4 percentage points in the median, but by 19 to 28 in copper, TiN and AuAl₂, and in an earlier test by 38 in VN."}, "notes": ["The spectrum is that of independent particles, without local fields or spin–orbit coupling. The free electrons' damping isn't calculated, but taken as 0.1 eV. The transitions between bands are smeared by 0.1 eV, and their lifetimes, which would smooth peaks and dips, are left out.", "A reflectance is a flat surface's at normal incidence, and the colour is that of its mirror reflection in daylight. They and ε are means over polarisations. The film is free-standing and has that mean ε, and the sunlight is AM1.5G. The sphere is far smaller than the wavelength, and a value for a range is a mean over photon energy.", "The lowest plasmon is taken as the first energy at which ε₁ rises through zero with an ε₂ under 2, or under 5 if that zero is sharp. The strongest peak of energy loss can lie far higher. Over 8 eV ε₁ often grazes zero, so the plasmon can be many eV wide, and another zero could have counted. Its energy hasn't been tested against measurement.", "The remaining notes are on the crystal's structure and ground state.", "r²SCAN puts grey tin, the reference for Sn, about 0.1 eV per atom too far below white tin, the metal (against the real difference in Mehl et al., arXiv:2010.07168). So a metal's formation energy can be about 0.1 eV too high for each Sn atom, as our fit to measured intermetallics also finds, with a wide scatter. That changes its energy above the hull only where elemental Sn is a competing phase."], "values": {"unscreened_plasma_energy_of_free_electrons_eV": 4.62, "least_unscreened_plasma_energy_over_polarisations_eV": 3.43, "polarisation_of_plasmon_and_onset": "along c", "lowest_plasmon_eV": 12.65, "interband_onset_eV": null, "reflectance_percent": {"450 nm": 66, "550 nm": 68, "633 nm": 68, "650 nm": 67}, "permittivity_at_633_nm": {"ε1": -12, "ε2": 33}, "interband_ε2": {"0.5 eV": 134, "0.75 eV": 65, "1 eV": 41, "1.25 eV": 26, "1.5 eV": 28, "2 eV": 31, "3 eV": 17, "5 eV": 2.6}, "plasmonic_quality_−ε1/ε2_at_633_nm": 0.37, "colour_CIELAB": {"L*": 86, "a*": 1, "b*": 1, "C*": 2}, "sunlight_absorbed_by_an_opaque_piece_percent": 30, "daylight_through_a_10_nm_film_percent": 15, "width_of_hyperbolic_range_eV": 0.0, "absorption_of_a_small_sphere_in_water_um2_per_um3": {"400 to 700 nm": 10, "700 to 1350 nm": 4.2}, "mean_interband_ε2_from_800_to_2500_nm": 52}, "structure": {"cell": {"a": 6.63, "c": 7.485}, "sites": [["Mg", "8f", 0.25, 0.25, 0.25], ["Ga", "2a", 0, 0, 0], ["Sn", "4c", 0, 0.5, 0]], "relaxed_in": "r²SCAN", "starting_structure": "a calculated one from the Alexandria database"}, "ground_state": {"method": "r²SCAN", "program": "dft", "energy_above_hull_meV_per_atom": 153, "magnetic_order": "none"}, "notes_on_the_results": {"notes": ["The free electrons' plasma energy is 4.62 eV (3.4 across c and 6.4 along c). The plasmon is given for light polarised along c, where the crystal conducts best. That polarisation's ε₁ first rises through zero at 1.36 eV, but with an ε₂ of 20 that is too damped to count as a plasmon. The lowest zero that is sharp, or has little loss, is the plasmon at 12.65 eV.", "Up to 8 eV, the mean ε₂ of the transitions between bands has a local peak of 35 at 1.8 eV. For light polarised along c, the ε₂ of the transitions between bands is already over 1 at 0.3 eV, the lowest energy that is looked at, so no onset is given. A clear window, in which it stays under 1 just above the plasmon, is looked for only where the plasmon lies under 5 eV.", "At 633 nm, depending on the polarisation, it reflects 65% across c and 74% along c, a contrast of 9 points.", "Between 0.5 and 5 eV, a small sphere of it in water absorbs with its most prominent peak at 1.40 eV, where its cross-section for each volume is 6.1 μm² per μm³ and ε is −9.1 + 23i for the polarisation that absorbs most. By 5 eV that cross-section has risen further, to 91. The sphere's plasmon needs ε₁ near −3.5 and a small ε₂.", "From 1.37 eV to 1.61 eV, ε₁ is negative for one polarisation and positive for another, and that is the widest of several such stretches. But to count as hyperbolic it has to be larger in size than ε₂ in both, and no such range is 0.05 eV wide. Within that stretch it comes nearest at 1.43 eV, where ε is −6.8 + 23i across c and 7.9 + 26i along c."]}, "run_times": {"this_property": ["r²SCAN single point with independent-particle optics (7 atoms, 384 k-points, 192-point k-mesh for the optics, 89 bands, k·p interpolation between the k-points): 78 s on 4 vCPUs (Intel Xeon)."]}}